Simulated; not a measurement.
{"step": "CH3CH2C* → CH3CHC* + H*", "face": "Al₃Ti(110)", "about": "Part of a network of reactions for the thermal atomic layer deposition of Al3Ti on itself. The slab was cut from the crystal at rev-vdW-DF2's lattice (a = 3.833, c = 8.610 Å), and is 8.1 Å thick, with its lowest 57% of atoms held and Al outermost. In rev-vdW-DF2 it had the lowest surface energy of 23 endings of 9 low-index faces that aren't polar, each in its smallest cell, at chemical potentials midway between those of the film's equilibria with its two neighbouring solids. In rev-vdW-DF2's tests of this slab with Cl, CO and an adatom, a finer k-mesh than the energies' moved an energy of adsorption by up to 0.03 eV (1.9%), a wider cell (where the site was the same) by 0.007 eV (0.5%), and more held layers by 0.07 eV (4.5%), where the percentages are of those energies' mean size.", "method": "Plane-wave PAW DFT in our DFT code. rev-vdW-DF2 made the structures and vibrations, from starts that learned potentials proposed, and r²SCAN+rVV10, optB88-vdW and RPBE are single points on those structures. optB88-vdW is close kin to rev-vdW-DF2, so their agreement shows little, and RPBE has no dispersion, so it binds large fragments too weakly. A star marks what is adsorbed. Each fragment is alone in its cell on a clean face, where a film that grows is crowded and rough. Energies are electronic, with no zero-point energy unless they say so. The slab is Al66Ti18, with its lowest 48 atoms held, in a cell of 1.40 nm² by 25 Å, with a dipole correction. Its k-mesh is 2×2 shifted for structures and 3×3 shifted for energies, which are extrapolated from a Gaussian smearing of 0.2 eV. Each energy had a search for lower electronic states. rev-vdW-DF2's also tested for a magnet, and the other methods have spin only where it found one. Wavenumbers are with the slab held still, so by the reduced mass the stretch of a bond to one of its atoms is too low, by up to about half where that atom is much the lighter. Reactants and products are each at their lowest found, and apart, from runs that aren't among those timed here. Atoms count as bonded within 1.22 times the sum of their covalent radii plus 0.1 Å, and hollows of different stacking aren't told apart.", "search": "The learned potential PET-MAD began 18 scans and 40 guesses with the bonds half made, and refined the lowest, which it also tried at 24 other places. Another learned potential climbed from 32 copies of the lowest tops. DFT tried 1 of the lowest paths, and a lower one may exist. Moves between sites and conformers are taken to be faster than the step. One calculator jumped between all these structures, which is the likely cause of any warning on its trajectory's energy.", "known_errors": ["Against 15 barriers of small molecules on Ru, Rh, Ir and NiAl, derived from measurements (three are those of functionals that match molecular beams, one of them RPBE), the mean absolute error was 0.41 eV (46% of the mean size) in rev-vdW-DF2, 0.50 (55%) in r²SCAN+rVV10, 0.35 (39%) in optB88-vdW and 0.16 (18%) in RPBE. On average rev-vdW-DF2 put the 7 from the gas 0.56 eV (77%) too low, the 5 splittings on the surface 0.29 eV (31%) too low and the 3 recombinations 0.28 eV (22%) too high. In rev-vdW-DF2, 29 differences between them of over 0.2 eV (0.87 on average) were 58% off, and 86% had the right sign. So rev-vdW-DF2 missed our pass mark (0.2 eV and 25%, with differences under 50% off and 85% right in sign). RPBE met it. Trends between faces are barely tested. No measured case had a halogen, a precursor or a large ligand, or was on Mo or a silicide.", "A random 162 steps were searched again on PET-MAD alone, about three times as hard and from another seed. In rev-vdW-DF2 its top was over 0.1 eV lower (about 14% of a typical barrier) in 24, and that much higher in 11. Only 10 of the lower ones were converged saddles that lead to the products, and those were at most 0.5 eV lower.", "As a test of the program alone, VASP made r²SCAN+rVV10 single points on the same structures for 1099 steps of smaller fragments without spin. Its barriers differed from our DFT code's by a mean 0.004 eV (0.6% of their mean size), and by at most 0.03."], "outcome": "The top is a saddle that was converged on DFT's forces, with a negative curvature along its mode. DFT relaxations from its two sides gave the structures before and after it. Those could stop at 0.05 eV/Å, so either may be a shelf and no true minimum.", "top_above_the_reactants_eV": {"rev-vdW-DF2": 0.59, "r²SCAN+rVV10": 0.57, "optB88-vdW": 0.62, "RPBE": 0.81, "range": "0.24 eV, 37% of their mean size (0.05 eV without RPBE)"}, "reaction_energy_eV": {"rev-vdW-DF2": 0.27, "r²SCAN+rVV10": 0.28, "optB88-vdW": 0.29, "RPBE": 0.49, "range": "0.22 eV, 66% of their mean size (0.02 eV without RPBE)", "signs": "agree"}, "rates": {"about": "By transition-state theory, at kT/h over the highest in free energy of the top and the two sides, with no tunnelling, diffusion or count of equivalent paths. Where two fragments meet, a constant is per site, and is to be multiplied by both coverages. The adsorbate's atoms vibrate harmonically on a rigid slab, with imaginary modes and those under 50 cm⁻¹ raised to that, which understates the entropy of what is loosely bound.", "°C": [200, 300, 400], "forward": {"rev-vdW-DF2_zero_point_change_to_the_top_eV": -0.16, "rev-vdW-DF2_prefactor_over_the_top_at_300_°C_per_s": "2.1e+12", "log10_rate_constant_per_s": {"rev-vdW-DF2": [7.7, 8.5, 9.1], "r²SCAN+rVV10": [7.9, 8.7, 9.3], "optB88-vdW": [7.4, 8.3, 8.9], "RPBE": [5.3, 6.6, 7.5], "range": [2.6, 2.1, 1.8], "range_without_RPBE": [0.5, 0.4, 0.4]}}, "backward": {"rev-vdW-DF2_zero_point_change_to_the_top_eV": -0.02, "rev-vdW-DF2_prefactor_over_the_top_at_300_°C_per_s": "5.3e+12", "log10_rate_constant_per_s": {"rev-vdW-DF2": [9.5, 10.1, 10.5], "r²SCAN+rVV10": [9.8, 10.3, 10.7], "optB88-vdW": [9.4, 10.0, 10.5], "RPBE": [9.5, 10.1, 10.5], "range": [0.4, 0.3, 0.2], "range_without_RPBE": [0.4, 0.3, 0.2]}}}, "in_rev-vdW-DF2": {"apart": {"CH3CH2C*": "C to 2 Al and 1 Ti", "CH3CHC*": "C to 2 Al and 1 Ti", "H*": "H to 2 Al and 1 Ti"}, "along_the_path": {"before": {"eV_against_the_top_on_the_structures_mesh": -0.55, "parting_C2–H3_Å": 1.11, "bonded": "C to 2 Al and 1 Ti"}, "top": {"eV_against_the_top_on_the_structures_mesh": 0.0, "parting_C2–H3_Å": 1.64, "bonded": "C to 2 Al and 1 Ti; C to 1 Ti; H to 2 Al and 1 Ti"}, "after": {"eV_against_the_top_on_the_structures_mesh": -0.08, "parting_C2–H3_Å": 2.25, "bonded": "C to 2 Al and 1 Ti; H to 2 Al and 1 Ti"}}, "at_the_top": {"bonds_to_the_slab_Å": {"C1–Al(s)": [1.95, 1.95], "C1–Ti(s)": [2.26], "C2–Ti(s)": [2.63], "H3–Ti(s)": [1.92], "H3–Al(s)": [2.0, 2.01]}, "own_bonds_Å": {"C1–C2": 1.4, "C2–H4": 1.1, "C2–C5": 1.51, "C5–H6": 1.1, "C5–H7": 1.1, "C5–H8": 1.1}, "bader_charge_e": -2.3, "bader_charges_e": {"C1": -1.63, "C2": -0.06, "H3": -0.64, "H4": 0.01, "C5": 0.01, "H6": 0.02, "H7": 0.0, "H8": -0.01}, "work_function_eV": {"clean": 4.3, "with_it": 4.03}, "d_band_centre_of_the_bonded_atoms_when_clean_eV": 1.23, "largest_move_of_a_slab_atom_Å": 0.31, "wavenumbers_cm-1": "662i 101 141 225 266 296 399 421 591 648 907 954 1039 1064 1243 1257 1344 1380 1419 1435 2912 2921 2971 2994", "structure_Å": "C1 0.00 0.00 0.84; C2 -0.05 -1.14 1.65; H3 0.02 -2.42 0.62; H4 -1.03 -1.46 2.02; C5 1.09 -1.55 2.56; H6 1.01 -0.97 3.49; H7 2.07 -1.34 2.10; H8 1.05 -2.62 2.83; Ti(s) 0.01 -1.35 -0.97; Al(s) 1.51 1.00 0.12; Al(s) -1.50 1.00 0.09; Al(s) -1.43 -3.61 -0.08; Al(s) 1.46 -3.61 -0.09"}}, "run_times": ["a search for a fragment's poses with the learned potential PET-MAD (92 atoms): 416 s on 16 vCPUs (AMD EPYC).", "a search for a step's saddles with the learned potential PET-MAD (92 atoms): 700 s on 16 vCPUs (Intel Xeon).", "rev-vdW-DF2 search for a saddle and its ends in our DFT code, with the learned potential PET-MAD choosing the steps (92 atoms): 283 s on 16 vCPUs (AMD EPYC).", "rev-vdW-DF2 relaxation of a slab in our DFT code (84 atoms): 22 s on 16 vCPUs (AMD EPYC).", "rev-vdW-DF2 single point on a slab in our DFT code, with a search for lower electronic states, 3 runs (84 to 92 atoms): 16 to 228 s each on 16 vCPUs (AMD EPYC).", "r²SCAN+rVV10 single point on a slab in our DFT code, with a search for lower electronic states, 2 runs (84 to 92 atoms): 87 to 110 s each on 16 vCPUs (AMD EPYC).", "optB88-vdW single point on a slab in our DFT code, with a search for lower electronic states, 2 runs (84 to 92 atoms): 23 to 40 s each on 16 vCPUs (AMD EPYC).", "RPBE single point on a slab in our DFT code, with a search for lower electronic states, 2 runs (84 to 92 atoms): 21 to 28 s each on 16 vCPUs (AMD EPYC).", "searches for saddles and their ends with a learned potential, and not DFT (92 atoms): 6 s on one shared H100.", "rev-vdW-DF2 force constants of an adsorbate by finite differences in our DFT code, 2 runs (92 atoms): 307 to 446 s each on 16 vCPUs (AMD EPYC, Intel Xeon)."]}